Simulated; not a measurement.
{"formula": "Y2HfAl9", "space_group": "P4/mmm", "property": "Bader charges", "method": {"name": "r²SCAN, with Bader's analysis of the density", "program": "our DFT code", "known_error": "In our tests on over 100 crystals, our DFT code's and VASP's mean charges of an element differed by 0.01 e in the median, and by about 0.3 e at most, in perchlorates, where our DFT code's match a calculation with all the electrons."}, "notes": ["Sites are numbered by element in the order of the structure's list, and are given only where an element's atoms differ by 0.05 e or more.", "A Bader charge is not an oxidation state: in a salt it's usually smaller, and in an alloy it also counts how the atoms share the space.", "Our own script averages the atoms' charges, and gives any maximum of the density on a bond between two like atoms of a non-metal or metalloid to those atoms.", "Electrons between the atoms, as in an electride, count as an atom's unless the density has a maximum there.", "The values leave out spin–orbit coupling."], "values": {"mean_charges_e": {"Y": 1.23, "Hf": 0.74, "Al": -0.36}, "charges_of_unlike_sites_e": {"Al1": -0.23, "Al2": -0.4, "Al3": -0.42, "Al4": -0.34}, "mean_basin_volumes_Å3": {"Y": 15.5, "Hf": 17.4, "Al": 19.0}}, "structure": {"cell": {"a": 4.185, "c": 12.519}, "sites": [["Y", "2g", 0, 0, 0.3288], ["Hf", "1a", 0, 0, 0], ["Al", "1c", 0.5, 0.5, 0], ["Al", "2e", 0, 0.5, 0.5], ["Al", "2h", 0.5, 0.5, 0.3302], ["Al", "4i", 0, 0.5, 0.1587]], "relaxed_in": "r²SCAN", "starting_structure": "a calculated one, made by putting other elements into a structure from the Materials Project or the Crystallography Open Database and relaxing it with the learned potential PET-OMat"}, "ground_state": {"method": "r²SCAN", "program": "our DFT code", "energy_above_hull_meV_per_atom": 28, "magnetic_order": "none"}, "run_times": {"this_property": ["Our DFT code, r²SCAN single point with Bader charges (12 atoms, 392 k-points): 25 s on 4 vCPUs (AMD EPYC)."]}}